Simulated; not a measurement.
{"formula": "InGaAs2", "space_group": "I-42d", "property": "band gap", "method": {"name": "HSE06, without phonons or spin–orbit coupling, but for the values that name the coupling", "program": "dft"}, "notes": ["In our tests on 16 gaps under 4 eV, HSE06 with the coupling was 0.2 eV narrower than measured on average, and it can be 1 eV narrower in an ionic crystal."], "caution": "The crystal's structure or ground state is in some doubt; see the notes after the results.", "values": {"band_gap_eV": 0.86, "gap_type": "direct", "valence_top_at": "Γ", "conduction_bottom_at": "Γ", "least_direct_gap_eV": 0.86, "band_gap_with_spin_orbit_eV": 0.76}, "measured": ["Measured on Ga0.5In0.5As (alloy): band gap 0.8 eV (polycrystal, 100 K, direct, n = 5e16 to 2.5e18 cm-3, photoconductivity).", "Measured on Ga0.5In0.5As (alloy, F-43m): band gap 0.72 eV (polycrystal, 300 K, direct, n = 5e16 to 2.5e18 cm-3, photoconductivity).", "Measured on Ga0.5In0.5As (alloy, F-43m): band gap 0.75 eV."], "structure": {"cell": {"a": 5.875, "c": 11.656}, "sites": [["In", "4a", 0, 0, 0], ["Ga", "4b", 0, 0, 0.5], ["As", "8d", 0.2757, 0.25, 0.125]], "relaxed_in": "r²SCAN+rVV10", "starting_structure": "a calculated one from the Alexandria database"}, "ground_state": {"method": "r²SCAN+rVV10", "program": "dft", "energy_above_hull_meV_per_atom": 8, "band_gap_eV": 0.51, "magnetic_order": "none"}, "notes_on_the_results": {"notes": ["The gap with spin–orbit coupling is HSE06's, less the 0.10 eV that the coupling takes from the gap in r²SCAN on this structure.", "The remaining notes are on the crystal's structure and ground state.", "Only estimates put some other structures of this formula higher, so one may still be lower. They rest partly on a stored DFT result in the DFT code's r²SCAN, shifted by a fit to the scale of the DFT code's r²SCAN+rVV10, and partly on a structure that a learned potential relaxed, and DFT didn't."], "on_the_method": {"known_error": "In our tests on 27 semiconductors to which it gave under 1 eV, HSE06 missed the measured gap by 0.2 eV on average."}}, "run_times": {"this_property": ["HSE06 single point (8 atoms, 75 k-points): 30 s on 16 vCPUs (AMD EPYC).", "r²SCAN single point, 2 runs (8 atoms): 5 s (75 k-points) and 10 s (200 k-points) on 4 vCPUs (AMD EPYC).", "r²SCAN single point with band energies, 2 runs (8 atoms, 147 k-points): 7 s (bands at 3 k-points) and 25 s (bands at 70 k-points) on 4 vCPUs (AMD EPYC).", "r²SCAN+SOC single point with band energies (8 atoms, 75 k-points, with a search for the band edges): 90 s on 16 vCPUs (Intel Xeon).", "Together these used 35 vCPU-minutes.", "Of these, the runs added for a study of the band edges with spin–orbit coupling used 27 vCPU-minutes."]}}